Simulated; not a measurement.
{"formula": "ZnNi4O6", "space_group": "Cmcm", "property": "electric field gradients and quadrupole couplings", "method": {"name": "r²SCAN+U (U = 2.4 eV on Ni)", "program": "our DFT code", "known_error": "In our tests on 74 crystals, none a known magnet or with a U, 83 quadrupole couplings lay typically 10% from the measured ones, but small ones can be far off, and in four salts with nearly degenerate d orbitals Fe's Mössbauer splittings were mostly 1.6 to 3 times too large."}, "notes": ["The gradients are for atoms at rest. Vzz is the tensor's principal value of largest size. A coupling is the size of eQVzz/h, for the isotope's tabulated quadrupole moment Q (Stone, IAEA, INDC(NDS)-0833, 2021). A site's number counts its element's sites in the structure's order.", "The remaining notes are on the crystal's structure and ground state.", "r²SCAN+U can choose the wrong magnetic order, or give one to a crystal that really has none."], "caution": "Some of these results are doubtful; see the notes after them.", "values": {"sites": {"Zn": {"Vzz_1e21_V_per_m2": 5.94, "asymmetry": 0.48, "Vzz_axis": "at 86° to its shortest bond (to O)", "isotope": "67Zn", "quadrupole_coupling_size_MHz": 17.5, "highest_NQR_line_MHz": 5.04}, "Ni1": {"Vzz_1e21_V_per_m2": -1.52, "asymmetry": 0.09, "isotope": "61Ni", "quadrupole_coupling_size_MHz": 5.94, "highest_NQR_line_MHz": 2.98}, "Ni2": {"Vzz_1e21_V_per_m2": -3.48, "asymmetry": 0.01, "isotope": "61Ni", "quadrupole_coupling_size_MHz": 13.6, "highest_NQR_line_MHz": 6.81}, "O1": {"Vzz_1e21_V_per_m2": -5.03, "asymmetry": 0.19, "isotope": "17O", "quadrupole_coupling_size_MHz": 3.11, "highest_NQR_line_MHz": 0.927}, "O2": {"Vzz_1e21_V_per_m2": -2.11, "asymmetry": 0.23, "isotope": "17O", "quadrupole_coupling_size_MHz": 1.31, "highest_NQR_line_MHz": 0.388}, "O3": {"Vzz_1e21_V_per_m2": 1.27, "asymmetry": 0.98, "isotope": "17O", "quadrupole_coupling_size_MHz": 0.785, "highest_NQR_line_MHz": 0.208}, "O4": {"Vzz_1e21_V_per_m2": 6.72, "asymmetry": 0.16, "isotope": "17O", "quadrupole_coupling_size_MHz": 4.16, "highest_NQR_line_MHz": 1.24}}}, "structure": {"cell": {"a": 2.87, "b": 9.626, "c": 14.773}, "sites": [["Zn", "4c", 0, 0.155, 0.25], ["Ni", "8f", 0, 0.0967, 0.6359], ["Ni", "8f", 0, 0.3638, 0.5445], ["O", "4a", 0, 0, 0], ["O", "4c", 0, 0.8007, 0.25], ["O", "8f", 0, 0.2771, 0.075], ["O", "8f", 0, 0.4536, 0.6596]], "relaxed_in": "r²SCAN+U (U = 2.4 eV on Ni)", "starting_structure": "a calculated one from the Materials Project"}, "ground_state": {"method": "r²SCAN+U", "program": "our DFT code", "energy_above_hull_meV_per_atom": 92, "magnetic_order": "ferrimagnetic", "kind_of_order_is_decided_in_this_method": false}, "notes_on_the_results": {"notes": ["The gradient at Ni1 and Ni2 is less sure than the known error says. In our repeats of gradients over 0.3 × 10²¹ V/m² that passed our other checks, our DFT code's and VASP's sizes differed by over a quarter at 17 of 48 sites of Ni and 12 of 44 of Ir, against 4% of all others.", "At Ni1, Ni2, O1, O2, O3 and O4, a coarser mesh of k-points may change the gradient by up to a quarter, or by 0.04 × 10²¹ V/m² where it is small.", "The gradients are those of the magnetic state, whose order, uneven filling of the orbitals or slight distortion can give a site a gradient or an asymmetry that the structure's symmetry forbids. Where it makes a site's atoms differ, the largest is given. Vzz runs from −1.52 to −0.38 at Ni1, from −3.48 to −0.68 at Ni2, from −1.19 to +1.27 at O3 and from +3.34 to +6.72 at O4. An NQR line leaves out the hyperfine field of that order, which would split it.", "Where the asymmetry is near 1, Vzz's sign and axis say little.", "The remaining notes are on the crystal's structure and ground state.", "The magnetic order is undecided, since the lowest states are too close to rank with confidence.", "In its magnetic order, a distortion shifts atoms by up to 0.02 Å, which is averaged out in the structure that is given.", "The electrons with a U may settle in several states, and this is the lowest that a search found in this cell.", "The crystal comes out as a metal with its U, which suits insulators: a U favours moments, and an order of charges or orbitals that would open a gap can be missed."]}, "run_times": {"this_property": ["Our DFT code, r²SCAN+U single point with electric field gradients, 2 runs (22 atoms, spin-polarised): 2.1 min (480 k-points) and 4.2 min (1,200 k-points) on 16 vCPUs (AMD EPYC)."]}}